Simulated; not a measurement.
{"formula": "Ni4Ta2O9", "space_group": "P-3c1", "property": "relaxed structure and formation energy", "method": {"name": "r²SCAN+U (U = 2.4 eV on Ni)", "program": "dft", "known_error": "On oxides and halides with a U in our tests, it missed measured formation enthalpies by 0.03 eV per atom and volumes by 1% on average. Its competing phases and elements may have used any of our builds. Put on one zero, their energies agreed within 0.13 meV per atom in nine of ten, but about one magnetic run in fifty ended in another state."}, "notes": ["A learned potential took the relaxation's first steps, and DFT finished it. No distortion of lower symmetry was looked for, except any that an order of spins or orbitals brings, so the crystal may be unstable against one.", "The values with spin–orbit coupling rest on a further run, with no atom moved and the spins started along c. All the others leave it out.", "The hull is built from a list of measured and predicted phases of these elements, in the same method. Most of those were relaxed by a learned potential and then loosely by DFT, which in a few left the potential's cell as it was.", "The energies of the metals with a U, and of O₂, F₂ and Cl₂, each have a shift that is fitted to measured formation enthalpies.", "A label such as Ni1 counts that element's sites, in the structure's order.", "The formation energy is relative to Ni's fitted energy, bcc Ta and O₂'s fitted energy.", "Our list of phases has no other structure of this formula, so none was compared.", "In our tests on oxides of divalent Mn or Ni, the gap in r²SCAN with a U was mostly too narrow, by up to 1.8 eV.", "r²SCAN+U can choose the wrong magnetic order, or give one to a crystal that really has none."], "structure": {"cell": {"a": 5.105, "c": 14.093}, "sites": [["Ni", "4d", "1/3", "2/3", 0.0121], ["Ni", "4d", "1/3", "2/3", 0.3139], ["Ta", "4c", 0, 0, 0.1433], ["O", "6f", 0.2907, 0, 0.25], ["O", "12g", 0.0228, 0.3458, 0.9161]], "relaxed_in": "r²SCAN+U (U = 2.4 eV on Ni)", "before_relaxation": {"source": "a calculated one from the Alexandria database", "space_group": "P-3c1", "cell": {"a": 5.153, "c": 14.197}, "sites": [["Ni", "4d", "1/3", "2/3", 0.0122], ["Ni", "4d", "1/3", "2/3", 0.3135], ["Ta", "4c", 0, 0, 0.1434], ["O", "6f", 0.2904, 0, 0.25], ["O", "12g", 0.0232, 0.3456, 0.9161]]}}, "values": {"formation_energy_eV_per_atom": -2.153, "energy_above_hull_meV_per_atom": 17, "band_gap_eV": 3.57, "gap_is_direct": false, "least_direct_gap_eV": 3.67, "density_g_per_cm3": 7.73, "volume_Å3_per_atom": 10.6, "magnetic_order": "antiferromagnetic", "kind_of_order_is_decided_in_this_method": true, "net_moment_μB_per_formula_unit": 0.0, "formation_energy_with_spin_orbit_eV_per_atom": -2.151, "band_gap_with_spin_orbit_eV": 3.5, "dimensions_of_bonding": 3, "is_polar": false, "nearest_neighbours_Å": {"Ta–O": 1.9, "Ni–O": 2.03}, "neighbours": {"Ni1": "6 O (3 at 2.05 and 3 at 2.10 Å) [NiO₆ octahedron, angles 83 to 98°]", "Ni2": "6 O (3 at 2.03 and 3 at 2.16 Å) [NiO₆ octahedron, angles 80 to 102°]", "Ta": "6 O (3 at 1.90 and 3 at 2.11 Å) [TaO₆ octahedron, uneven bonds, angles 75 to 102°]", "O1": "2 Ni at 2.03 Å and 2 Ta at 2.11 Å", "O2": "1 Ta at 1.90 Å and 3 Ni (1 at 2.05, 1 at 2.10 and 1 at 2.16 Å)"}, "shortest_distances_of_other_pairs_Å": {"Ni–Ni": 2.79, "Ni–Ta": 3.01, "Ta–Ta": 3.01}, "lowest_mixture_of_other_formulas": [{"formula": "NiTa2O6", "space_group": "P4_2/mnm", "share_of_atoms": 0.6, "formation_energy_eV_per_atom": -2.794, "structure_is_from": "the Materials Project"}, {"formula": "NiO", "space_group": "Fm-3m", "share_of_atoms": 0.4, "formation_energy_eV_per_atom": -1.234, "structure_is_from": "the Materials Project"}], "energy_above_that_mixture_meV_per_atom": 17}, "notes_on_the_results": {"notes": ["Through its 6 O, Ni1 shares a face with 1 Ni, edges with 3 Ni, and corners with 3 Ni (Ni–O–Ni 131°) and 6 Ta. Through its 6 O, Ni2 shares a face with 1 Ni, edges with 3 Ta, and corners with 6 Ni (Ni–O–Ni 117 to 131°) and 3 Ta. Through its 6 O, Ta shares a face with 1 Ta, edges with 3 Ni, and corners with 9 Ni.", "Occupations of the d shells' natural orbitals, out of 1 for each spin, with U = 2.4 eV on Ni: Ni1, majority 1.00 × 3, 0.99 × 2 and minority 1.00 × 3, 0.13 × 2; Ni2, majority 1.00 × 3, 0.99 × 2 and minority 0.99 × 3, 0.14 × 2.", "The band gap is indirect, from Γ to K. The least direct gap lies at a point near k = (0.37, 0.25, 0). Here k is in the reciprocal axes of the conventional cell."]}, "run_times": {"relaxation_and_ground_state": ["The learned potential PET-OMat, first guess at the structure, which DFT may not use (30 atoms): 13 s on 4 vCPUs (AMD EPYC).", "r²SCAN+U single point, 35 runs: from 11 s (30 atoms, 36 k-points, spin-polarised, light settings) to 1.7 min (30 atoms, 144 k-points, spin-polarised) on 4 vCPUs, summing to 18 min.", "r²SCAN+U single point, 21 runs (spin-polarised, light settings): from 6 s (30 atoms, 36 k-points) to 57 s (60 atoms, 18 k-points) on 16 vCPUs, summing to 6.0 min.", "r²SCAN+U single point (30 atoms, 144 k-points, spin-polarised): 4 s on one H100 GPU.", "r²SCAN+U relaxation (30 atoms, 36 k-points, spin-polarised, 6 steps): 33 s on 4 vCPUs (Intel Xeon 6975P-C).", "r²SCAN+U single point with band energies, 2 runs (30 atoms, 144 k-points, spin-polarised): 89 s (bands at 49 k-points) and 2.3 min (bands at 21 k-points) on 4 vCPUs.", "r²SCAN+U single point with band energies (30 atoms, 144 k-points, bands at 25 k-points, spin-polarised): 4 s on one H100 GPU.", "r²SCAN+U single point with band energies (30 atoms, 36 k-points, bands at 11 k-points, spin-polarised): 19 s on 16 vCPUs (Intel Xeon).", "r²SCAN+U+SOC single point with band energies (30 atoms, 36 k-points, bands at 11 k-points): 9.9 min on 4 vCPUs (AMD EPYC 9R45).", "Together these used 3.8 vCPU-hours and 9 s of an H100."]}}